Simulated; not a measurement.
{"formula": "BaNbRhAs2", "space_group": "I-4m2", "property": "electric field gradients and quadrupole couplings", "method": {"name": "r²SCAN", "program": "dft", "known_error": "In our tests on 74 crystals, 83 quadrupole couplings of various elements lay typically 10% from the measured ones, and within 25% four times in five, though small ones can be far off."}, "notes": ["The gradients are for atoms at rest. Vzz is the tensor's principal value of largest size. A coupling is the size of eQVzz/h, for the isotope's tabulated quadrupole moment Q (Stone, IAEA, INDC(NDS)-0833, 2021)."], "caution": "Some of these results are doubtful; see the notes after them.", "values": {"sites": {"Ba": {"Vzz_1e21_V_per_m2": -8.76, "asymmetry": 0.0, "isotope": "137Ba", "quadrupole_coupling_size_MHz": 50.0, "highest_NQR_line_MHz": 25.0}, "Nb": {"Vzz_1e21_V_per_m2": 7.15, "asymmetry": 0.0, "isotope": "93Nb", "quadrupole_coupling_size_MHz": 55.3, "highest_NQR_line_MHz": 9.22}, "Rh": {"Vzz_1e21_V_per_m2": 6.73, "asymmetry": 0.0}, "As": {"Vzz_1e21_V_per_m2": 9.05, "asymmetry": 0.55, "Vzz_axis": "at right angles to c", "isotope": "75As", "quadrupole_coupling_size_MHz": 68.1, "highest_NQR_line_MHz": 35.7}}}, "structure": {"cell": {"a": 4.099, "c": 13.585}, "sites": [["Ba", "2a", 0, 0, 0], ["Nb", "2c", 0, 0.5, 0.25], ["Rh", "2d", 0, 0.5, 0.75], ["As", "4e", 0, 0, 0.3618]], "relaxed_in": "r²SCAN", "starting_structure": "a calculated one from the Alexandria database"}, "ground_state": {"method": "r²SCAN", "program": "dft", "energy_above_hull_meV_per_atom": 25, "magnetic_order": "none"}, "notes_on_the_results": {"notes": ["By Löwdin's projections, As's p orbital along the axis of Vzz holds 1.20 electrons, and the two across it 1.27 each on average. These counts move charge from anions to cations, so they compare only between sites with like neighbours, and to about 0.03 electron. In our tests an imbalance of under 0.2 electron followed the gradient poorly.", "At Ba, Nb and Rh, a coarser mesh of k-points may change the gradient by up to a quarter, or by 0.04 × 10²¹ V/m² where it is small."]}, "run_times": {"this_property": ["r²SCAN single point with electric field gradients, 2 runs (5 atoms): 26 s (1,728 k-points) and 57 s (3,456 k-points) on 4 vCPUs (AMD EPYC).", "r²SCAN single point (5 atoms, 800 k-points): 24 s on 4 vCPUs (AMD EPYC).", "Together these used 7.1 vCPU-minutes."]}}